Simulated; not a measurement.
{"series": "Planar faults in Au (fcc)", "what_changes": "the fault", "about": "These values are gathered from the members' own records, and the series may have further members that aren't given here. A pair of members is compared in the methods that have both. The methods disagree on it if two put it in opposite orders, each by more than any stated margin, and it's otherwise too close to tell if one is within that margin. Signs are counted likewise. A percentage is null where the mean size is within the margin. Agreement between methods doesn't show that they're right.", "quantities": [{"quantity": "the specific resistance at 300 K, in fΩ m²", "methods_and_checks": ["Plane-wave DFT, of a sharp fault that r²SCAN relaxed. A resistance is from the Landauer transmission, and leaves out the perfect crystals' ballistic one. This method missed its lab check. Aluminium's coherent twin resisted 9 times as much as in its one measurement, in each of two programs. Stacking faults in Al and Au differed from uncertain measurements by a factor of 1.5 on average. These energies haven't been compared with measurements."], "members": [{"member": "extrinsic stacking fault on (1 1 1), with the vector 1/6[1 1 -2] on each of two planes", "r²SCAN": 0.0406, "PBEsol": 0.0471, "LAK": 0.0343, "PBEsol+SOC": 0.0692}, {"member": "intrinsic stacking fault on (1 1 1), with the vector 1/6[1 1 -2]", "r²SCAN": 0.0695, "PBEsol": 0.0793, "LAK": 0.0563, "PBEsol+SOC": 0.0993}], "agreement": {"margin": 0.003, "all methods": {"on_each_member's_sign": {"agree": 2, "disagree": 0}, "on_each_pair's_order": {"agree": 1, "disagree": 0}}, "PBEsol against r²SCAN": {"on_each_member's_sign": {"agree": 2, "disagree": 0}, "on_each_pair's_order": {"agree": 1, "disagree": 0}, "mean_difference": 0.00815, "mean_absolute_difference_as_percent_of_the_mean_size": 14.8, "mean_absolute_difference_in_changes_between_members_as_percent_of_their_mean_size": 11.4}, "LAK against r²SCAN": {"on_each_member's_sign": {"agree": 2, "disagree": 0}, "on_each_pair's_order": {"agree": 1, "disagree": 0}, "mean_difference": -0.00975, "mean_absolute_difference_as_percent_of_the_mean_size": 17.7, "mean_absolute_difference_in_changes_between_members_as_percent_of_their_mean_size": 23.9}, "PBEsol+SOC against r²SCAN": {"on_each_member's_sign": {"agree": 2, "disagree": 0}, "on_each_pair's_order": {"agree": 1, "disagree": 0}, "mean_difference": 0.0292, "mean_absolute_difference_as_percent_of_the_mean_size": 53.0, "mean_absolute_difference_in_changes_between_members_as_percent_of_their_mean_size": 4.2}}}, {"quantity": "the energy, in J/m²", "methods_and_checks": ["Plane-wave DFT, of a sharp fault that r²SCAN relaxed. A resistance is from the Landauer transmission, and leaves out the perfect crystals' ballistic one. This method missed its lab check. Aluminium's coherent twin resisted 9 times as much as in its one measurement, in each of two programs. Stacking faults in Al and Au differed from uncertain measurements by a factor of 1.5 on average. These energies haven't been compared with measurements."], "members": [{"member": "extrinsic stacking fault on (1 1 1), with the vector 1/6[1 1 -2] on each of two planes", "r²SCAN": 0.033, "PBEsol": 0.034, "RPBE": 0.026}, {"member": "intrinsic stacking fault on (1 1 1), with the vector 1/6[1 1 -2]", "r²SCAN": 0.032, "PBEsol": 0.033, "RPBE": 0.026}], "agreement": {"margin": 0.02, "all methods": {"on_each_member's_sign": {"agree": 2, "disagree": 0}, "on_each_pair's_order": {"agree": 0, "disagree": 0, "too_close_to_tell": 1}}, "PBEsol against r²SCAN": {"on_each_member's_sign": {"agree": 2, "disagree": 0}, "on_each_pair's_order": {"agree": 0, "disagree": 0, "too_close_to_tell": 1}, "mean_difference": 0.001, "mean_absolute_difference_as_percent_of_the_mean_size": 3.1, "mean_absolute_difference_in_changes_between_members_as_percent_of_their_mean_size": null}, "RPBE against r²SCAN": {"on_each_member's_sign": {"agree": 2, "disagree": 0}, "on_each_pair's_order": {"agree": 0, "disagree": 0, "too_close_to_tell": 1}, "mean_difference": -0.0065, "mean_absolute_difference_as_percent_of_the_mean_size": 20.0, "mean_absolute_difference_in_changes_between_members_as_percent_of_their_mean_size": null}}}]}